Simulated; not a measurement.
{"formula": "RbKAgF6", "space_group": "Cm", "property": "magnetic ordering temperature, exchange couplings and magnons", "method": {"name": "r²SCAN fit to collinear orders' energies, with a classical Monte Carlo", "program": "The DFT code and UppASD 6.0.2", "known_error": "Our tests had too few crystals with such spins to give its error."}, "notes": ["The couplings are from the energies of collinear orders, with the relaxed crystal held. 18 runs were made, in cells of up to 36 atoms. The k-meshes have 30 to 75 points.", "The Curie–Weiss temperature is much rougher than an ordering temperature, and can have the wrong sign where couplings compete.", "A coupling's neighbours are the number of such pairs that an atom of its first site has, on average.", "With the same couplings, quantum spins S would have mean-field and Curie–Weiss temperatures (S + 1)/S times as large as these classical ones.", "The remaining notes are on the crystal's structure and ground state.", "r²SCAN can choose the wrong magnetic order, or give one to a crystal that really has none."], "caution": "Some of these results are doubtful; see the notes after them.", "values": {"neel_temperature_K": 3.4, "mean_field_temperature_K": 8.4, "curie_weiss_temperature_K": -9.5, "model_keeps_the_order": true, "magnon_bandwidth_meV": 4.6, "fastest_magnon_speed_km_per_s": 3.7, "mean_spins_with_what_they_induce_μB": {"Ag": 1.0}, "chief_couplings": [{"pair": "Ag–Ag", "distance_Å": 5.76, "neighbours": 2, "spins": "parallel", "J_meV": -0.07}, {"pair": "Ag–Ag", "distance_Å": 5.95, "neighbours": 4, "spins": "opposed", "J_meV": -0.58}]}, "structure": {"cell": {"a": 10.416, "b": 5.764, "c": 4.718, "beta": 90.13}, "sites": [["Rb", "2a", 0, 0, 0], ["K", "2a", 0.3441, 0, 0.5614], ["Ag", "2a", 0.6709, 0, 0.2842], ["F", "2a", 0.4946, 0, 0.0638], ["F", "2a", 0.844, 0, 0.5115], ["F", "4b", 0.0966, 0.259, 0.5138], ["F", "4b", 0.2466, 0.2573, 0.0585]], "relaxed_in": "r²SCAN", "starting_structure": "a calculated one from the Alexandria database"}, "ground_state": {"method": "r²SCAN", "program": "dft", "energy_above_hull_meV_per_atom": 4, "magnetic_order": "antiferromagnetic"}, "notes_on_the_results": {"notes": ["They are fitted to E = −Σ J e·e over pairs of unit vectors, so a positive J favours parallel spins. There are 6 couplings, out to 7.6 Å, which take in those of longer bonds. Of the couplings, 4 are too small to tell from none, and taken as none. The fit misses the energies by 0.02 meV per spin, where those energies span 2.3 meV per spin. Divalent silver is like divalent copper, for which KCuF₃ came out over four times too warm, and it has hardly been tested here.", "All of one atom's couplings add up to: Ag +2.18 meV. In such a sum each counts as positive where it favours this order. In the model, parallel spins lie 2.3 meV per spin above this order, with the structure held.", "In the model this order is stable against every small turn, so no spiral, canting or other order lies lower.", "In one direction its order has next to no stiffness, since its layers or chains are hardly coupled or since couplings cancel, and a lone layer or chain of such spins never quite orders. So the Monte Carlo's figure is only an estimate: the temperature at which the order spreads across the finite sample that was simulated, or across one of its layers. Whether and where the real crystal orders would depend on its anisotropy and on quantum fluctuations, which are left out.", "The magnons are from linear spin-wave theory without anisotropy. The long waves' speed in the slowest direction couldn't be settled.", "The remaining notes are on the crystal's structure and ground state.", "Without a U, the gap in r²SCAN of a compound with moments on an open d shell can be several times too narrow."]}, "run_times": {"this_property": ["r²SCAN single point, 18 runs (spin-polarised): from 7 s (18 atoms, 60 k-points) to 42 s (36 atoms, 36 k-points) on 16 vCPUs, summing to 6.0 min.", "UppASD, classical Heisenberg Monte Carlo temperature scan with the model's ground state and spin waves (2 spins and 6 couplings per cell, supercells of some thousands of spins): 24 s on 16 vCPUs (Intel Xeon).", "Together these used 1.7 vCPU-hours."]}}